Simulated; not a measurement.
{"formula": "Sr3FeTa2O9", "space_group": "C2/m", "property": "electric field gradients and quadrupole couplings", "method": {"name": "r²SCAN+U (U = 2.5 eV on Fe)", "program": "dft", "known_error": "In our tests on 74 crystals, none a known magnet or with a U, 83 quadrupole couplings lay typically 10% from the measured ones, but small ones can be far off, and in four salts with nearly degenerate d orbitals Fe's Mössbauer splittings were mostly 1.6 to 3 times too large."}, "notes": ["The gradients are for atoms at rest. Vzz is the tensor's principal value of largest size. A coupling is the size of eQVzz/h, for the isotope's tabulated quadrupole moment Q (Stone, IAEA, INDC(NDS)-0833, 2021). A site's number counts its element's sites in the structure's order.", "Spin–orbit coupling is left out, which can move the gradients at and beside Ta. In our tests it moved some heavy elements' by next to nothing, and Bi's in Bi₂Se₃ by over half.", "The gradients are those of the magnetic state, whose order, uneven filling of the orbitals or slight distortion can give a site a gradient or an asymmetry that the structure's symmetry forbids. Where it makes a site's atoms differ, the largest is given. An NQR line leaves out the hyperfine field of that order, which would split it.", "The remaining notes are on the crystal's structure and ground state.", "In our tests on oxides, the gap in r²SCAN with a U missed measured ones by 0.5 eV on average, and was about as often too wide as too narrow.", "r²SCAN+U can choose the wrong magnetic order, or give one to a crystal that really has none.", "With a U, an order of the d orbitals can distort a crystal far more than it really does."], "caution": "Some of these results are doubtful; see the notes after them.", "structure": {"cell": {"a": 9.892, "b": 5.64, "c": 7.03, "beta": 90.3}, "sites": [["Sr", "2a", 0, 0, 0], ["Sr", "4i", 0.3353, 0, 0.6606], ["Fe", "2c", 0, 0, 0.5], ["Ta", "4i", 0.3347, 0, 0.1755], ["O", "2b", 0, 0.5, 0], ["O", "4e", 0.25, 0.25, 0], ["O", "4i", 0.1771, 0, 0.3313], ["O", "8j", 0.0804, 0.2533, 0.68]], "relaxed_in": "r²SCAN+U (U = 2.5 eV on Fe)", "starting_structure": "a calculated one from the Alexandria database"}, "values": {"sites": {"Sr1": {"Vzz_1e21_V_per_m2": 2.15, "asymmetry": 0.67, "isotope": "87Sr", "quadrupole_coupling_size_MHz": 15.9, "highest_NQR_line_MHz": 2.54}, "Sr2": {"Vzz_1e21_V_per_m2": 1.42, "asymmetry": 0.12, "isotope": "87Sr", "quadrupole_coupling_size_MHz": 10.5, "highest_NQR_line_MHz": 1.75}, "Fe": {"Vzz_1e21_V_per_m2": 18.0, "asymmetry": 0.14}, "Ta": {"Vzz_1e21_V_per_m2": 3.16, "asymmetry": 0.41, "isotope": "181Ta", "quadrupole_coupling_size_MHz": 242, "highest_NQR_line_MHz": 51.0}, "O1": {"Vzz_1e21_V_per_m2": 1.41, "asymmetry": 0.04, "Vzz_axis": "at 22° to its shortest bond (to Ta)", "isotope": "17O", "quadrupole_coupling_size_MHz": 0.87, "highest_NQR_line_MHz": 0.261}, "O2": {"Vzz_1e21_V_per_m2": 1.26, "asymmetry": 0.37, "Vzz_axis": "at 19° to its shortest bond (to Ta)", "isotope": "17O", "quadrupole_coupling_size_MHz": 0.781, "highest_NQR_line_MHz": 0.228}, "O3": {"Vzz_1e21_V_per_m2": 0.55, "asymmetry": 0.87, "Vzz_axis": "at 68° to its shortest bond (to Ta)", "isotope": "17O", "quadrupole_coupling_size_MHz": 0.338, "highest_NQR_line_MHz": 0.091}, "O4": {"Vzz_1e21_V_per_m2": 0.68, "asymmetry": 0.85, "Vzz_axis": "at 47° to its shortest bond (to Ta)", "isotope": "17O", "quadrupole_coupling_size_MHz": 0.423, "highest_NQR_line_MHz": 0.115}}}, "ground_state": {"method": "r²SCAN+U", "program": "dft", "energy_above_hull_meV_per_atom": 5, "magnetic_order": "antiferromagnetic"}, "notes_on_the_results": {"notes": ["By Löwdin's projections, O1's p orbital along the axis of Vzz holds 1.65 electrons, and the two across it 1.69 each on average; O2's p orbital along the axis of Vzz holds 1.64 electrons, and the two across it 1.69 each on average; O4's p orbital along the axis of Vzz holds 1.66 electrons, and the two across it 1.68 each on average. These counts move charge from anions to cations, so they compare only between sites with like neighbours, and to about 0.03 electron. In our tests an imbalance of under 0.2 electron followed the gradient poorly.", "Where the asymmetry is near 1, Vzz's sign and axis say little.", "The remaining notes are on the crystal's structure and ground state.", "The crystal's relaxation began in space group P-3m1 with 15 atoms in the primitive cell, and didn't keep that symmetry.", "The lowest calculated mixture of competing phases rests on the fitted energy of Fe, with which that metal's compounds are usually off by 0.1 eV for each of its atoms, and seldom by over 0.3. Alloys and other metal-rich compounds of Fe are left out in r²SCAN+U, and one of them might lower the mixture.", "The electrons with a U may settle in several states, and this is the lowest that a search found in this cell."]}, "run_times": {"this_property": ["r²SCAN+U single point with electric field gradients (30 atoms, 120 k-points, spin-polarised): 58 s on 16 vCPUs (AMD EPYC).", "r²SCAN+U single point (30 atoms, 120 k-points, spin-polarised): 1.7 min on 16 vCPUs (AMD EPYC).", "Together these used 42 vCPU-minutes."]}}